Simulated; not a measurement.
{"formula": "EuRuGeSi", "space_group": "P2_1/m", "property": "band gap", "method": {"name": "HSE06, without phonons or spin–orbit coupling", "program": "dft", "known_error": "In our tests HSE06 closed several narrow gaps, of up to 0.3 eV, and an optical one of 0.75 eV. A zero can also be false where the real crystal has a lower symmetry."}, "notes": ["The remaining notes are on the crystal's structure and ground state.", "r²SCAN puts Eu's filled 4f levels too high, which narrows the gap of a compound of divalent Eu or closes it, and its volume can be 5% too small. It also binds trivalent Eu too weakly, by about 0.6 eV for each Eu atom beyond its usual error, in our test against measurement.", "r²SCAN can choose the wrong magnetic order in a metal."], "structure": {"cell": {"a": 4.528, "b": 4.083, "c": 8.45, "beta": 102.25}, "sites": [["Eu", "2e", 0.086, 0.25, 0.201], ["Ru", "2e", 0.3785, 0.25, 0.6062], ["Ge", "2e", 0.4578, 0.25, 0.9041], ["Si", "2e", 0.8315, 0.25, 0.5061]], "relaxed_in": "r²SCAN", "starting_structure": "a guess, made by putting other elements into another crystal's structure, and relaxing or resizing it with learned potentials"}, "values": {"band_gap_eV": 0.0}, "ground_state": {"method": "r²SCAN", "program": "dft", "energy_above_hull_meV_per_atom": 0, "band_gap_eV": 0.0, "magnetic_order": "antiferromagnetic"}, "run_times": {"this_property": ["HSE06 single point with band energies, 2 runs (16 atoms, 48 k-points, bands at 10 k-points, spin-polarised): 1.7 to 1.9 min each on 16 vCPUs (Intel Xeon).", "PBEsol+U single point, 2 runs (16 atoms, 12 k-points, spin-polarised): 7 to 8 s each on 4 vCPUs (Intel Xeon).", "PBEsol+U search for the lowest filling of the orbitals (16 atoms, 12 k-points, spin-polarised, light settings): 72 s on 4 vCPUs (Intel Xeon).", "Together these used 63 vCPU-minutes."]}}